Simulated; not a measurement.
{"material": "amorphous Si₅₇Al₄₃ oxynitride with 37% N", "family": "silicate glasses and oxynitrides", "design": {"base": "Al", "second": "Si", "second_percent": 57, "third": null, "third_percent": 0, "fourth": null, "fourth_percent": 0, "nitrogen": 37}, "nominal_atomic_percent": {"Al": 17.16, "N": 22.24, "O": 37.86, "Si": 22.74}, "method": "One cell of this glass, which learned potentials quenched from the melt and DFT then relaxed. One cell's values scatter about the glass's. Springs kept the hot anions from pairing. So fast a quench leaves more disorder than a real glass has, and the composition may really crystallise or unmix. VASP then calculated the cells in r²SCAN+rVV10 at one k-point, without spin. A cell counts as relaxed if no force is over 0.15 eV/Å. A learned potential proposes how the ions follow a strain or a field, and directions in which it slides are pinned. That can leave one cell's modulus a fifth too high. The moduli are Voigt's averages, an upper bound. Neighbours are counted within 1.32 times the cation's usual distance to its three nearest anions, and their means are over the cations. The mean bond length averages each kind of bond's median. The formation energy is from the elements' crystals and molecules, whose runs had their own cutoff and k-meshes, with no correction. The electrons' responses are plain r²SCAN's. The spectrum is of independent electrons on a finer mesh, with the empty bands raised by HSE06's shift. Tauc's line is fitted where α is 30,000 to 200,000 per cm, and no gap is given where it ends well below the cells' lowest transitions. The index is at 633 nm, from ε∞ in a finite field, with that spectrum's dispersion.", "check_against_measurements": {"summary": "Against measurements on dense films and bulk glasses of oxides and oxynitrides, this method's mean error, and its root-mean-square error in a change, were: density 1% low and 5% (45 cases); Young's modulus 18% low and 21% (29 cases); index 1% high and 3% (34 cases); dielectric constant κ 3% low and 37% (76 cases); Tauc gap 13% low and 23% (31 cases, and 1 with no value). Over amorphous materials of all sorts, they were 1% high and 2% for 50 bond lengths, and 1% high and 13% for 53 coordination numbers. No formation energy or thermal conductivity was compared.", "properties": {"density": {"bar": "met", "least_change_taken_as_resolved": "12%"}, "Young's modulus": {"bar": "missed, with an error in a change of 21% (23% among films), against a bar of 11% and 64% for predicting no change", "least_change_taken_as_resolved": "26%"}, "refractive index": {"bar": "missed, with an error in a change of 4.1% among films, against a bar of 3.5% and 19% for predicting no change", "least_change_taken_as_resolved": "7%"}, "dielectric constant κ": {"bar": "missed, with an error in a change of 37% (45% among films), against a bar of 15% and 90% for predicting no change", "least_change_taken_as_resolved": "57%"}, "Tauc gap": {"bar": "missed, with an error in a change of 23%, against a bar of 9% and 39% for predicting no change", "least_change_taken_as_resolved": "26%"}, "mean bond length": {"bar": "missed, with an error in a change of 2.7% among films, against a bar of 2% and 22% for predicting no change", "least_change_taken_as_resolved": "4%"}, "mean coordination number": {"bar": "missed, with an error in a change of 13% (15% among films), against a bar of 10% and 69% for predicting no change", "least_change_taken_as_resolved": "17%"}}}, "atoms_in_the_cell": {"Al": 18, "N": 22, "O": 38, "Si": 22}, "density_g_per_cm3": 2.91, "youngs_modulus_gpa": 164.699, "mean_coordination": 4.05, "mean_bond_length_angstrom": 1.747, "formation_energy_ev_per_atom": -2.288, "bulk_modulus_gpa": 117.783, "shear_modulus_gpa": 64.999, "failures": [], "structure_from_the_learned_potential": {"cubic_cell_side_angstrom": 10.492, "positions_angstrom": {"Al": [[7.887, 0.793, 2.509], [5.878, 3.695, 7.385], [8.565, 8.429, 6.04], [8.397, 6.192, 2.714], [1.145, 10.208, 5.853], [9.328, 0.807, 5.278], [1.434, 2.067, 1.44], [7.624, 8.786, 1.411], [6.783, 1.778, 5.764], [4.077, 2.866, 2.938], [4.108, 7.002, 5.618], [7.086, 6.134, 10.133], [0.092, 2.533, 9.674], [2.083, 6.102, 9.272], [4.881, 0.876, 8.037], [1.89, 0.776, 8.899], [0.597, 5.021, 1.416], [0.061, 9.973, 0.938]], "N": [[6.42, 1.896, 7.861], [9.794, 7.348, 3.325], [5.206, 8.583, 0.439], [8.94, 3.124, 9.01], [1.438, 9.91, 7.649], [6.386, 3.553, 5.657], [3.058, 2.299, 4.425], [7.784, 0.851, 4.327], [3.619, 4.426, 1.984], [0.818, 7.165, 8.389], [5.379, 0.592, 5.046], [0.525, 2.654, 3.022], [7.01, 4.962, 8.236], [1.518, 2.512, 8.46], [9.995, 9.492, 5.069], [8.987, 9.831, 2.089], [8.92, 6.022, 9.591], [5.322, 5.777, 0.231], [9.934, 8.737, 10.161], [3.206, 1.848, 1.606], [6.455, 9.777, 2.601], [0.794, 0.92, 0.057]], "O": [[5.42, 0.653, 0.768], [9.46, 4.8, 2.114], [3.659, 0.96, 9.433], [2.676, 10.193, 4.866], [8.703, 9.109, 7.642], [5.342, 6.393, 6.637], [7.431, 9.334, 10.103], [1.035, 3.839, 5.462], [3.255, 7.29, 9.764], [4.976, 3.057, 10.439], [2.984, 4.582, 9.768], [3.584, 1.05, 6.882], [7.153, 8.833, 5.128], [1.475, 5.699, 2.9], [4.454, 8.319, 4.506], [2.889, 7.693, 6.735], [3.666, 9.692, 2.446], [1.948, 5.02, 7.619], [1.929, 7.941, 4.013], [4.163, 3.544, 7.72], [7.084, 5.485, 3.579], [3.583, 7.062, 1.965], [8.478, 3.426, 4.037], [0.747, 3.531, 0.541], [8.626, 2.176, 1.744], [3.589, 5.775, 4.441], [0.85, 6.279, 0.21], [0.879, 9.589, 2.488], [8.039, 6.848, 6.552], [8.815, 0.667, 9.171], [6.499, 7.394, 8.823], [7.667, 7.035, 1.296], [0.638, 6.31, 5.509], [5.394, 9.717, 8.274], [0.575, 1.343, 5.363], [5.842, 3.094, 3.096], [8.576, 1.525, 6.677], [9.783, 4.85, 7.219]], "Si": [[9.393, 3.197, 2.734], [3.243, 5.753, 2.891], [6.839, 3.959, 4.103], [5.058, 9.814, 1.64], [8.73, 4.721, 8.467], [8.113, 1.84, 8.248], [4.306, 4.452, 0.418], [3.175, 8.974, 3.817], [2.693, 3.655, 8.293], [6.742, 6.436, 7.366], [1.784, 8.291, 7.686], [8.849, 9.552, 9.141], [10.22, 7.118, 9.705], [10.019, 9.093, 3.301], [0.774, 6.802, 3.983], [0.685, 5.01, 6.486], [4.317, 7.138, 0.489], [1.371, 2.575, 4.521], [5.982, 8.845, 9.42], [3.779, 1.015, 5.292], [4.216, 1.657, 0.338], [6.54, 10.071, 4.343]]}}, "structure_relaxed_by_dft": {"cubic_cell_side_angstrom": 10.485, "positions_angstrom": {"Al": [[7.892, 0.788, 2.504], [5.869, 3.694, 7.376], [8.562, 8.423, 6.047], [8.39, 6.195, 2.71], [1.152, 10.195, 5.846], [9.319, 0.799, 5.289], [1.439, 2.064, 1.435], [7.627, 8.784, 1.412], [6.79, 1.766, 5.767], [4.07, 2.874, 2.933], [4.106, 7.002, 5.607], [7.076, 6.12, 10.124], [0.089, 2.522, 9.662], [2.072, 6.091, 9.254], [4.876, 0.874, 8.031], [1.891, 0.778, 8.891], [0.598, 5.012, 1.412], [0.085, 9.962, 0.945]], "N": [[6.408, 1.9, 7.867], [9.792, 7.346, 3.312], [5.193, 8.581, 0.425], [8.925, 3.12, 9.015], [1.442, 9.9, 7.649], [6.399, 3.545, 5.66], [3.058, 2.306, 4.423], [7.783, 0.848, 4.324], [3.596, 4.424, 1.972], [0.806, 7.157, 8.381], [5.379, 0.594, 5.043], [0.529, 2.659, 3.017], [6.994, 4.961, 8.24], [1.506, 2.507, 8.436], [9.994, 9.476, 5.083], [8.995, 9.821, 2.089], [8.909, 6.016, 9.59], [5.315, 5.778, 0.229], [9.934, 8.73, 10.166], [3.211, 1.832, 1.614], [6.457, 9.769, 2.594], [0.802, 0.917, 0.054]], "O": [[5.43, 0.651, 0.753], [9.456, 4.802, 2.118], [3.658, 0.962, 9.426], [2.675, 10.193, 4.855], [8.683, 9.094, 7.651], [5.336, 6.4, 6.634], [7.432, 9.331, 10.109], [1.024, 3.838, 5.454], [3.248, 7.282, 9.73], [4.979, 3.054, 10.438], [2.98, 4.575, 9.754], [3.582, 1.052, 6.877], [7.158, 8.828, 5.124], [1.465, 5.686, 2.903], [4.452, 8.318, 4.494], [2.88, 7.683, 6.721], [3.669, 9.687, 2.437], [1.939, 5.019, 7.611], [1.925, 7.932, 4.017], [4.156, 3.553, 7.7], [7.074, 5.49, 3.577], [3.548, 7.061, 1.944], [8.474, 3.432, 4.042], [0.74, 3.522, 0.538], [8.613, 2.183, 1.745], [3.593, 5.776, 4.43], [0.853, 6.265, 0.208], [0.896, 9.597, 2.505], [8.04, 6.835, 6.544], [8.811, 0.668, 9.171], [6.504, 7.39, 8.818], [7.661, 7.036, 1.294], [0.626, 6.307, 5.507], [5.414, 9.718, 8.26], [0.574, 1.336, 5.355], [5.832, 3.101, 3.097], [8.559, 1.516, 6.681], [9.774, 4.838, 7.227]], "Si": [[9.389, 3.203, 2.738], [3.231, 5.751, 2.882], [6.834, 3.963, 4.107], [5.062, 9.806, 1.632], [8.716, 4.716, 8.473], [8.097, 1.84, 8.255], [4.301, 4.45, 0.413], [3.167, 8.971, 3.805], [2.686, 3.649, 8.279], [6.738, 6.431, 7.362], [1.78, 8.279, 7.686], [8.851, 9.543, 9.148], [10.209, 7.109, 9.703], [10.019, 9.088, 3.31], [0.769, 6.795, 3.98], [0.677, 5.006, 6.482], [4.301, 7.137, 0.474], [1.37, 2.574, 4.517], [5.989, 8.84, 9.413], [3.78, 1.02, 5.287], [4.22, 1.653, 0.343], [6.53, 10.059, 4.337]]}}, "run_times": ["melt and quench on the learned potential PET-MAD-S 1.6 (with VASP's single points, to correct its pressure), 6 runs (100 to 103 atoms): 4,998 to 5,965 s each on 4 vCPUs (AMD EPYC, Intel Xeon).", "r²SCAN+rVV10 relaxation in VASP, 6 runs (100 to 103 atoms): 187 to 334 s each on 16 vCPUs (AMD EPYC, Intel Xeon).", "r²SCAN response to a field in VASP, 4 runs (100 to 103 atoms): 355 to 743 s each on 16 vCPUs (AMD EPYC, Intel Xeon).", "r²SCAN+rVV10 force constants in VASP, 4 runs (100 to 103 atoms): 350 to 766 s each on 16 vCPUs (AMD EPYC).", "r²SCAN+rVV10 elastic constants in VASP, 6 runs (100 to 103 atoms): 430 to 991 s each on 16 vCPUs (AMD EPYC, Intel Xeon).", "HSE06 levels in VASP, 4 runs (100 to 103 atoms): 115 to 145 s each on 16 vCPUs (AMD EPYC, Intel Xeon).", "r²SCAN optical spectrum in VASP, 4 runs (100 to 103 atoms): 291 to 448 s each on 16 vCPUs (AMD EPYC, Intel Xeon)."]}